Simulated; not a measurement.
{"formula": "Pr2Te4O11", "space_group": "C2/c", "property": "relaxed structure and ground state", "method": {"name": "MS2", "program": "VASP 6.6.1", "in_general": "The crystal is relaxed with density functional theory in VASP, a plane-wave PAW code, using MS2, a meta-GGA functional, with spin. DFT starts from a learned potential's guess (PET-MAD or PET-OMat) where that lies near the starting structure, and from the starting structure too where the guess goes far. A few collinear magnetic orders are tried wherever a moment survives, and the relaxation keeps the starting symmetry unless such an order lowers it. All this is at 0 K, for perfectly ordered crystals, without zero-point energy, spin–orbit coupling, a Hubbard U or long-range dispersion forces. VASP gives the energies, forces and stresses, and our own optimiser moves the atoms and the cell, with the stress corrected for the finite cutoff. In our tests, runs on one structure settled in states up to 0.17 eV per atom apart, and volumes were up to 8% too small.", "caveats": ["Holding 4f in the core can leave false steps in formation energy against La and Lu, which keep it in the valence. We haven't measured them in MS2. A frozen 4f shell overstates the lanthanides' contraction. In our r²SCAN tests against measured cells, insulators' volumes were typically 2% too large with Pr or Nd and 1 to 2% too small with Dy to Tm, against 0.5% too large with Y, La or Lu.", "Pr's filled 4f level can really lie above the anions' bands, and narrow the gap greatly. Pr₂O₃'s measured optical gap is 3.9 eV (quoted by Boust et al., arXiv:2110.00400), while in our test HSE06 gave 5.3 with that shell frozen.", "Our PAW files hold the 4f electrons of Pr in the core, as those of a trivalent ion, so its 4f moments and levels are left out unless a method treats that shell by name."]}, "notes": ["Pr is calculated as trivalent, with its 4f electrons held in the core, so their moment and levels are left out."], "structure": {"cell": {"a": 12.664, "b": 5.26, "c": 16.407, "beta": 105.11}, "sites": [["Pr", "8f", 0.1177, 0.2461, 0.0378], ["Te", "8f", 0.1192, 0.2243, 0.7012], ["Te", "8f", 0.1313, 0.218, 0.3722], ["O", "4e", 0, 0.6465, 0.25], ["O", "8f", 0.0245, 0.0914, 0.6009], ["O", "8f", 0.0726, 0.3787, 0.4529], ["O", "8f", 0.1473, 0.4494, 0.1715], ["O", "8f", 0.2076, 0.0396, 0.9431], ["O", "8f", 0.2526, 0.4297, 0.3719]], "relaxed_in": "MS2", "starting_structure": "a measured one from the Crystallography Open Database", "before_relaxation": {"space_group": "C2/c", "cell": {"a": 12.688, "b": 5.236, "c": 16.292, "beta": 106.05}, "sites": [["Pr", "8f", 0.1189, 0.2442, 0.0376], ["Te", "8f", 0.1198, 0.2296, 0.703], ["Te", "8f", 0.1295, 0.2224, 0.3714], ["O", "4e", 0, 0.6458, 0.25], ["O", "8f", 0.0266, 0.0948, 0.6014], ["O", "8f", 0.0724, 0.3795, 0.4528], ["O", "8f", 0.1476, 0.4453, 0.1727], ["O", "8f", 0.2068, 0.0394, 0.9422], ["O", "8f", 0.2495, 0.4336, 0.3703]]}}, "values": {"volume_Å3_per_atom": 15.52, "density_g_per_cm3": 6.1, "formation_energy_eV_per_atom": -1.887, "band_gap_eV": 3.6, "least_direct_gap_eV": 3.75, "magnetic_order_without_4f_moments": "none"}, "measured": ["Measured at an unlisted temperature: a = 12.688 Å, b = 5.236 Å, c = 16.292 Å and β = 106.05° (Ijjaali et al., Journal of Alloys and Compounds 354, 115, 2003; COD 1531569). The relaxed volume is 1.4% larger. In the measured cell, the relaxed fractional coordinates put every atom within 0.05 Å of its measured place."], "notes_on_the_results": {"notes": ["Relaxed Pr₂Te₄O₁₁: space group C2/c, 34 atoms in the primitive cell, 15.52 Å³ per atom, 6.10 g/cm³", "Neighbours: Pr has 8 O at 2.38 to 2.64 Å [1 more O at 3.56 Å]. Te1 has 4 O (3 at 1.84 to 2.00 and 1 at 2.40 Å). Te2 has 3 O (2 at 1.88 and 1 at 1.90 Å) [TeO₃ trigonal pyramid]. O1 has 2 Te at 2.00 Å (140° apart). O2, O3 and O5 have 1 Te at 1.88 to 1.90 Å and 2 Pr at 2.40 to 2.64 Å. O4 has 1 Te at 1.84 Å and 1 Pr at 2.38 Å. O6 has 2 Te at 1.90 and 2.40 Å and 1 Pr at 2.53 Å. The shortest Pr–Pr distance is 3.86 Å.", "Formation energy: −1.887 eV per atom, from double hcp Pr (space group P6_3/mmc), trigonal Te (space group P3_121) and O₂ molecules.", "Holding 4f in the core can leave false steps in formation energy against La and Lu, which keep it in the valence. We haven't measured them in MS2. A frozen 4f shell overstates the lanthanides' contraction. In our r²SCAN tests against measured cells, insulators' volumes were typically 2% too large with Pr or Nd and 1 to 2% too small with Dy to Tm, against 0.5% too large with Y, La or Lu. Pr's filled 4f level can really lie above the anions' bands, and narrow the gap greatly. Pr₂O₃'s measured optical gap is 3.9 eV (quoted by Boust et al., arXiv:2110.00400), while in our test HSE06 gave 5.3 with that shell frozen.", "Magnetism: no moments survive from a start with parallel spins. Pr's 4f moment is left out, since its 4f electrons are held in the core.", "Band gap (MS2): 3.60 eV, indirect, from Γ to a point near k = (0, 0.59, 0). The least direct gap is 3.75 eV, at a point near k = (1, 0.33, 0). Here k is in the reciprocal axes of the conventional cell."]}, "run_times": {"this_calculation": ["The learned potential PET-OMat, first guess at the structure, which DFT may not use (34 atoms): 18 s on 4 vCPUs (AMD EPYC).", "VASP, MS2 single point, 2 runs (34 atoms): 5.9 min (12 k-points, spin-polarised, light settings) and 7.5 min (48 k-points) on 16 vCPUs (AMD EPYC).", "The learned potential PET-OMat, finite-difference Hessian to precondition DFT's relaxation (34 atoms): 21 s on 4 vCPUs (AMD EPYC).", "VASP, MS2 relaxation (34 atoms, 12 k-points, 5 steps): 7.5 min on 16 vCPUs (AMD EPYC).", "VASP, MS2 single point with band energies (34 atoms, 25 k-points, bands at 93 k-points): 23 min on 16 vCPUs (AMD EPYC).", "Together these used 12 vCPU-hours."]}}